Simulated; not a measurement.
{"formula": "Ti4Nb4Zn", "space_group": "I4/mmm", "property": "Bader charges", "method": {"name": "r²SCAN, with Bader's analysis of the density", "program": "our DFT code", "known_error": "In our tests on over 100 crystals, our DFT code's and VASP's mean charges of an element differed by 0.01 e in the median, and by about 0.3 e at most, in perchlorates, where our DFT code's match a calculation with all the electrons."}, "notes": ["A Bader charge is not an oxidation state: in a salt it's usually smaller, and in an alloy it also counts how the atoms share the space.", "Our own script averages the atoms' charges, and gives any maximum of the density on a bond between two like atoms of a non-metal or metalloid to those atoms.", "Electrons between the atoms, as in an electride, count as an atom's unless the density has a maximum there."], "values": {"mean_charges_e": {"Ti": 0.76, "Nb": -0.48, "Zn": -1.13}, "mean_basin_volumes_Å3": {"Ti": 12.9, "Nb": 20.4, "Zn": 19.3}}, "structure": {"cell": {"a": 9.448, "c": 3.419}, "sites": [["Ti", "8h", 0.3362, 0.3362, 0], ["Nb", "8i", 0.33, 0, 0], ["Zn", "2a", 0, 0, 0]], "relaxed_in": "r²SCAN", "starting_structure": "a calculated one from the Alexandria database"}, "ground_state": {"method": "r²SCAN", "program": "our DFT code", "energy_above_hull_meV_per_atom": 27, "magnetic_order": "none"}, "run_times": {"this_property": ["Our DFT code, r²SCAN single point with Bader charges (9 atoms, 648 k-points): 36 s on 4 vCPUs (AMD EPYC)."]}}